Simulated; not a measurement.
{"formula": "Mg2Pd6Cu", "space_group": "P4_2/mnm", "property": "relaxed structure and formation energy", "method": {"name": "r²SCAN", "program": "dft", "known_error": "On alloys and other crystals with few anions or none in our tests, it missed measured formation enthalpies by 0.05 eV per atom and volumes by 1.5% on average. Its competing phases and elements may have used any of our builds. Put on one zero, their energies agreed within 0.13 meV per atom in nine of ten, but about one magnetic run in fifty ended in another state."}, "notes": ["A learned potential took the relaxation's first steps, and DFT finished it. No distortion of lower symmetry was looked for, except any that an order of spins or orbitals brings, so the crystal may be unstable against one.", "The hull is built from a list of measured and predicted phases of these elements, in the same method. Most of those were relaxed by a learned potential and then loosely by DFT, which in a few left the potential's cell as it was.", "In our tests the cohesive energies of 22 transition metals missed by 0.4 eV per atom on average, and a compound carries its elements' errors in proportion.", "The states at the Fermi level are averaged over about 0.1 eV.", "A label such as Pd1 counts that element's sites, in the structure's order.", "The formation energy is relative to hcp Mg, fcc Pd (ferromagnetic in r²SCAN, unlike the real metal; the moments lower that metal by about 10 meV per Pd atom) and fcc Cu.", "Our list of phases has no other structure of this formula, so none was compared."], "values": {"formation_energy_eV_per_atom": -0.436, "energy_above_hull_meV_per_atom": 4, "cohesive_energy_eV_per_atom": 3.98, "band_gap_eV": 0.0, "states_at_fermi_level_per_eV_per_atom": 0.21, "unenhanced_sommerfeld_coefficient_mJ_per_K2_per_mol_of_atoms": 0.49, "density_g_per_cm3": 9.39, "volume_Å3_per_atom": 14.75, "magnetic_order": "none", "dimensions_of_bonding": 3, "is_polar": false, "nearest_neighbours_Å": {"Pd–Cu": 2.57, "Mg–Pd": 2.66}, "neighbours": {"Mg": "10 Pd at 2.66 to 2.84 Å and 2 Cu at 2.98 Å [cuboctahedron]", "Pd1": "2 Cu at 2.57 Å, 4 Mg (2 at 2.67 and 2 at 2.84 Å) and 6 Pd (2 at 2.77 and 4 at 2.86 Å)", "Pd2": "1 Cu at 2.65 Å, 3 Mg (1 at 2.66 and 2 at 2.70 Å) and 8 Pd at 2.77 to 2.86 Å [cuboctahedron]", "Cu": "8 Pd (4 at 2.57 and 4 at 2.65 Å) and 4 Mg at 2.98 Å [distorted cuboctahedron]"}, "lowest_mixture_of_other_formulas": [{"formula": "MgPd3", "space_group": "I4/mmm", "share_of_atoms": 0.667, "formation_energy_eV_per_atom": -0.471, "structure_is_from": "the Materials Project"}, {"formula": "MgPd3Cu2", "space_group": "P-3m1", "share_of_atoms": 0.333, "formation_energy_eV_per_atom": -0.376, "structure_is_from": "OQMD"}], "energy_above_that_mixture_meV_per_atom": 4}, "structure": {"cell": {"a": 8.057, "c": 4.09}, "sites": [["Mg", "4f", 0.3097, 0.3097, 0], ["Pd", "4g", 0.363, 0.637, 0], ["Pd", "8i", 0.0204, 0.6712, 0], ["Cu", "2a", 0, 0, 0]], "relaxed_in": "r²SCAN", "before_relaxation": {"source": "a calculated one from the Alexandria database", "space_group": "P4_2/mnm", "cell": {"a": 8.143, "c": 4.148}, "sites": [["Mg", "4f", 0.3092, 0.3092, 0], ["Pd", "4g", 0.3629, 0.6371, 0], ["Pd", "8i", 0.0206, 0.6709, 0], ["Cu", "2a", 0, 0, 0]]}}, "notes_on_the_results": {"notes": ["The relaxed crystal is itself among the listed phases, one from Alexandria.", "No lower state came from starting with parallel spins."]}, "run_times": {"relaxation_and_ground_state": ["The learned potential PET-MAD, first guess at the structure, which DFT may not use (18 atoms): 17 s on 4 vCPUs (AMD EPYC).", "r²SCAN single point, 5 runs (18 atoms): from 12 s (108 k-points, spin-polarised, light settings) to 71 s (350 k-points) on 4 vCPUs, summing to 2.6 min.", "r²SCAN relaxation (18 atoms, 160 k-points, 5 steps): 13 s on 16 vCPUs (Intel Xeon).", "r²SCAN single point with band energies (18 atoms, 160 k-points, bands at 103 k-points): 13 s on 16 vCPUs (AMD EPYC).", "Together these used 18 vCPU-minutes."]}}